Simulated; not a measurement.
{"film": "CoSi", "face": "CoSi(100)", "precursor": "Co(tmeda)Cl2", "co_reactants": ["SiH3CH3"], "abbreviations": {"tmeda": "tetramethylethylenediamine, C6H16N2"}, "about": "A calculated cycle of thermal atomic layer deposition (ALD), in growth on one face of the film itself, so it says nothing of nucleation on another material. Its values are calculated, and use a measurement only where they say so. The precursor and the process may never have been tried, and volatility wasn't calculated. * marks an adsorbed species, (g) a gas and (s) a solid. Formulas show which atoms are joined, and no multiple bonds.", "caveat": "In rev-vdW-DF2's tests of this slab with Cl, CO and an adatom, a finer k-mesh than the energies' moved an energy of adsorption by up to 0.008 eV (0.5%), a wider cell (where the site was the same) by 0.005 eV (0.3%), and more held layers by 0.01 eV (0.7%), where the percentages are of those energies' mean size. The clean slab has no moment in rev-vdW-DF2, but r²SCAN+rVV10 has a magnetic state that is 20 meV an atom lower, which isn't used.", "series": ["Thermal ALD on CoSi(100) with SiH3CH3, in which the metal's precursor changes", "Thermal ALD on CoSi(100) from Co(tmeda)Cl2, in which the co-reactant changes", "Thermal ALD from Co(tmeda)Cl2 and SiH3CH3, in which the film or its face changes"], "conditions": "Co(tmeda)Cl2 at 10 Pa for 2 s, then SiH3CH3 at 100 Pa for 10 s, each followed by 5 s in vacuum.", "method": {"slab": "The slab was cut from the crystal at rev-vdW-DF2's lattice (a = 4.419 Å), and is 7.5 Å thick, with its lowest 50% of atoms held and Co and Si outermost. In rev-vdW-DF2 it had the lowest surface energy, by only 1 to 3%, of 29 endings of 6 low-index faces that aren't polar, each in its smallest cell, at chemical potentials midway between those of the film's equilibria with its two neighbouring solids.", "dft": "Plane-wave PAW DFT in our DFT code. Each adsorbed fragment and each step was calculated alone on a slab about 11 to 14 Å wide. Learned potentials proposed poses and paths, and rev-vdW-DF2 gave the structures and the adsorbates' harmonic vibrations. r²SCAN+rVV10, optB88-vdW and RPBE are single points on those. optB88-vdW is close kin to rev-vdW-DF2, so their agreement shows little. RPBE has no dispersion, and can leave a molecule unbound on those structures, which acts as a false barrier to its landing, so its kinetics means little for bulky precursors. r²SCAN+rVV10 would make this slab a magnet, so for states with a moment it ran without spin, and rev-vdW-DF2's change with spin was added. ", "network": "The steps were listed by rule: the loss of each ligand, the scissions of small fragments, chosen transfers of H and of ligands, and the ways to volatile products. A step outside that list may be faster. A metal complex or silane that any of our cycles doses is taken only in the pose in which it lands, even where a step makes it on the face. Some have a form that is lower by 0.2 to about 2 eV, so such a step can be far too slow. A larger ligand breaks down only by the one or two routes that a rough search with the learned potential PET-MAD found easiest, and takes H in one order. That choice matters: for one Ru precursor, adding other cycles' carbon fragments cut the growth 7 to 600 times, and the precursor's own deposition thousands of times.", "rates": "Harmonic transition-state theory, on the adsorbates' own modes less a saddle's lowest, with those under 50 cm⁻¹ raised to that, and ideal gases with their full entropy. There's no tunnelling, and equivalent paths count once. Diffusion and a molecule's landing in its adsorbed state are assumed to have no barrier. An atom joins or leaves a solid, with no barrier, as a bare adatom. On a flat face a lone one usually lies well above the solid, so the last ligand may leave more easily at a real step or island. A metal atom can also do so with one of the face's O, as at a kink, and in a further run with one halogen. Either can give etching, which may or may not be real. Where DFT's layers of a compound film's own elements, or of Al or Zn, gather into islands, atoms also pass straight between those and the solids, which can speed etching as well as growth, though a step's values are a lone adatom's. Other atoms first have to leave theirs.", "simulation": "Our own mean-field rate equations, with 15 sites a nm² and nothing fitted to measurements, ran from the clean face for up to 100 cycles. Residues can go on building up for thousands, so even a growth that isn't marked as still changing may later fall, or stop. By-products never return, one with a metal, Si or B but no C or H leaves no faster than its vapour pressure in that functional allows (where it isn't also a reactant, and the calculated solids and 100 Pa of O2 can make it up; RPBE's is often many powers of ten above the others', and can give false etching), and the face keeps its structure. In a cycle, residues stay on top and block the face, and a solid that their chemical potentials favour is only noted. The precursor was also run by itself, on the steps that all its cycles on this face share, and once more with its metal's carbides, nitrides, oxides and phosphides free to grow and one atomic layer of the film within reach. Any carbon of its own can also become graphite, with no barrier, in a third such run, and in no other. In those three its own O, and its N except on a nitride, are crowded as its other fragments are. No other solid has a surface of its own, so the model can miss the growth of an oxide that ends a real window. The cycles ended sooner only where they repeated exactly, or were very slow to integrate. Any others are marked as still changing if their deposit varied by over 5% plus 0.005 atoms a nm² in the last 30, unless they swing. A swing's mean can depend on the time steps. The metal and each calculated compound of the film's two elements can grow, with no barrier to nucleation or to mixing, though a bare metal atom reaches a compound only through its pure solid, and one atomic layer of the earlier film can react in each cycle, or in the whole of a reactant's run by itself. Many windows rest on that depth. Si or B that nothing takes up stays adsorbed, so its dose limits itself by assumption. Bare foreign adatoms that are under 1e-20 a site name no solid, unless the face also holds islands of them, or bare carbon chains.", "crowding": "A fragment's binding weakens as in DFT's layers of it, or of one with the same two or more atoms other than H, and steeply beyond the densest, which a small cell can make too sharp for a large ligand. Any other, and NH3, is raised by the layer's spreading pressure times its van der Waals footprint, and if it's volatile by at most its binding. Any attraction in DFT's layers is left out, unless single atoms gather into islands. A gas with a calculated vapour pressure counts as volatile above 1e-4 Pa, a sharp switch that can itself start or stop the growth. Only this cycle's own layers lend their curves, so another cycle on this face may crowd the same fragment differently. A molecule that may lie on top of the layer takes almost no room, so one that evaporates slowly can pile up past a layer. A metal complex's saddle is raised as its reactants are, and any other by the mean of its two sides. There are no hydrogen bonds between unlike species, so NH3 and H2O are hindered too much. In 5678 of our rev-vdW-DF2 calculations of a fragment or a saddle in a layer of another, made after this rule was chosen, the mean rise was 0.52 eV, and 0.80 eV by this rule, whose mean error was 0.50 eV (77% of the rises' mean size). 40% of those layers were of O, CO, Cl or F, and 75% on pure metals. A full layer can jam, since a step's products need their whole size in it, which can give a false lack of growth. Growth can be very sensitive to those sizes: making one residue 7% smaller cut one cycle's a hundredfold, and giving fragments that differ only in H their own sizes, in place of one, moved some onsets by over 200 K, in several functionals alike. The model also assumes that H crowds only H, that bare metal atoms crowd only each other, that a co-reactant's own O, N, halogen, Si, B, Al or Zn species crowd only each other (but for O beside a halide or oxide precursor), and that all the rest crowd each other. In DFT's layers those groups do crowd each other. The assumption stands in for a real layer's defects and for reactions on top of it, so the groups' amounts can add up to more than a real face holds. One further run has a single group. Where a layer was calculated in two cells, and its lone fragment binds more strongly in the wider one than in the narrower, that gain is left out, as is any smaller repulsion."}, "checks_against_measurements": ["This model missed our pass mark against published processes (70% of each outcome right, and temperatures within 50 K, better than guessing their median and 75% in order). So did an earlier version, whose cases guided its changes. It ran at its own doses, on flat faces, and is fitted to no case, but wasn't built blind to any. Growth counted, self-limited or not, at any temperature that the paper tried, unless one foreign solid stayed favoured. The figures are rev-vdW-DF2's. Its new cases are too few for a pass. Of 6 processes that grew the metal, it grew it in 3, but all of those are just old cases with one more dose. In 6 that grew an oxide or a nitride, it grew no metal, but nothing else either. For 7 precursors, its temperatures of decomposition were a mean 219 K from the published ones (42% of the absolute temperature; +162 K with its sign), or 120 K (23%; +40 K) if their carbon can become graphite, against 85 K for guessing their median. Many of the published ones are only upper bounds, and one is disputed. On the old cases, which are no test of the changes, it grew the metal in 19 of the 24 that did (RPBE in 4, and rev-vdW-DF2 in 2 if every adsorbate crowds every other), and wrongly in 3 of the 11 that didn't. It was off by 78 K (16%; +58 K) in 18 lowest reported temperatures of growth, against 47 K for guessing, and by 267 K (50%; +255 K) in 8 of decomposition, or 126 K (24%; +37 K) with graphite, against 86 K. Temperatures outside 50 to 650 °C count as those ends, and without graphite 9 of the 15 precursors didn't decompose below 650 °C. Most of the processes that grew the metal burn the ligands of Ru, Rh or Ir, and none confirms the model's growth from a chloride, or of a silicide or an aluminide.", "Against the tabulated enthalpies of 26 whole reactions of 12 precursors (halides, carbonyls and RuO₄), for each molecule of precursor, the mean absolute error was 1.57 eV (47% of the mean size) in rev-vdW-DF2, 1.59 (47%) in r²SCAN+rVV10, 1.94 (57%) in optB88-vdW and 1.76 (52%) in RPBE. Every one was too far uphill in every method, so the methods' spread doesn't show this error. VASP repeated three of them in all but RPBE, and was a further 0.05 to 0.36 eV uphill (2% to 13% of the error). In rev-vdW-DF2, 93 differences between them of over 0.3 eV (5.1 on average) were 15% off, and 95% had the right sign. So rev-vdW-DF2 missed our pass mark (0.5 eV and 15%). For 3 that burn two precursors' ligands, the mean absolute error was 5.53 eV (8.9% of the mean size) in rev-vdW-DF2, 4.46 (7.1%) in r²SCAN+rVV10, 5.67 (9.1%) in optB88-vdW and 4.88 (7.8%) in RPBE. So rev-vdW-DF2 missed our pass mark (the same).", "Against 15 barriers of small molecules on Ru, Rh, Ir and NiAl, derived from measurements (three are those of functionals that match molecular beams, one of them RPBE), the mean absolute error was 0.41 eV (46% of the mean size) in rev-vdW-DF2, 0.50 (55%) in r²SCAN+rVV10, 0.35 (39%) in optB88-vdW and 0.16 (18%) in RPBE. On average rev-vdW-DF2 put the 7 from the gas 0.56 eV (77%) too low, the 5 splittings on the surface 0.29 eV (31%) too low and the 3 recombinations 0.28 eV (22%) too high. In rev-vdW-DF2, 29 differences between them of over 0.2 eV (0.87 on average) were 58% off, and 86% had the right sign. So rev-vdW-DF2 missed our pass mark (0.2 eV and 25%, with differences under 50% off and 85% right in sign). RPBE met it. Trends between faces are barely tested. No measured case had a halogen, a precursor or a large ligand, or was on Mo or a silicide.", "Against 9 binding energies of H, O and small molecules on Ru, Rh and Ir, derived from measurements, the mean absolute error was 0.33 eV (29% of the mean size) in rev-vdW-DF2, 0.49 (43%) in r²SCAN+rVV10, 0.33 (29%) in optB88-vdW and 0.29 (25%) in RPBE. In rev-vdW-DF2, all of them were too strong. RPBE's error is mostly that of NH₃ and two alkanes, which it binds too weakly or not at all. In rev-vdW-DF2, 7 differences between them of over 0.2 eV (0.61 on average) were 25% off, and 100% had the right sign. So rev-vdW-DF2 missed our pass mark (0.2 eV and 25%, with differences under 50% off and 85% right in sign). Trends between faces are barely tested. No measured case had a halogen, a precursor or a large ligand, or was on Mo or a compound."], "this_network": {"fragments": 87, "steps": {"with a saddle": 129, "with no saddle on their lowest proposed path": 2, "with an estimated top": 2, "dropped, since a fragment of theirs falls apart by itself": 1}, "layers": 18}, "how_steps_are_given": "Each functional's list is the reaction energy and the barrier (electronic, in eV), and log10 of the rate constant per second at 200, 300 and 400 °C. All are for the bare face, and count from reactants that lie apart, so crowding changes them. A rate is the constant times each reactant's coverage, and a landing's is for one site at its dose's pressure. The bonds and the prefactor are rev-vdW-DF2's, and the prefactor goes with the electronic barrier at 300 °C. The lists of fastest steps rank only scissions, chosen transfers and desorption, and not additions or most other reverse steps, which may be faster.", "cycle": {"simulation": "rev-vdW-DF2's at 275 °C", "outcome": "self-limited growth, off the film's composition, with solid C favoured; a dose converts or removes nearly all of the main solid within reach, so the amounts may depend on that assumed depth", "its last cycle's balance for each Co atom, to two figures, without traces but with side reactions, which an endless supply of gas can make huge": "Co(tmeda)Cl2(g) + 2.9 SiH3CH3(g) → CoSi2(s) + tmeda(g) + 0.2 SiCl3CH3(g) + 0.076 SiHCl3(g) + 0.57 SiCl2(g) + 1.3 C2H4(g) + 5.6 H2(g)", "route": "One closed route along that cycle's net flows, for one unit of CoSi2. Others run beside it, so its net reaction needn't be the balance.", "net": {"reaction": "Co(tmeda)Cl2(g) + 3 SiH3CH3(g) → CoSi2(s) + tmeda(g) + SiCl2(g) + 3/2 C2H4(g) + 6 H2(g)", "electronic energy, and free energy at 200, 300 and 400 °C with each gas at 1 bar, in eV": {"rev-vdW-DF2": [1.4, -2.19, -2.82, -3.45], "r²SCAN+rVV10": [3.09, -0.51, -1.13, -1.77], "optB88-vdW": [1.91, -1.68, -2.31, -2.94], "RPBE": [1.83, -1.77, -2.39, -3.03]}, "agreement": "The functionals agree on the sign at 300 °C, where they differ by up to 1.69 eV, or 78% of its mean size.", "by_other_methods": {"about": "Enthalpy at 298 K, partly from measurement. The gases and the solid's free atoms are in each method, in Gaussians, with rev-vdW-DF2's vibrations. The atoms condense by their elements' measured enthalpies of sublimation (CRC Handbook, 2000), and a compound forms from its elements in rev-vdW-DF2. It has no spin–orbit coupling, whose lowering of a heavy atom would put deposition further downhill. No rate or simulation uses it. Against the tabulated enthalpies of 12 reductions of gaseous halides and oxides by H₂, the mean absolute error was 0.46 eV (20% of the mean size) in ωB97M-V, 0.55 (23%) in ωB97M(2) and 0.35 (15%) in CCSD(T). So ωB97M-V missed our pass mark (0.5 eV and 15%). On the 26 reactions by which the slabs' methods were checked, the mean absolute error was 0.72 eV (21% of the mean size) in ωB97M-V, 0.85 (25%) in ωB97M(2) and 0.32 (9.4%) in CCSD(T). On the 3 that burn ligands, the mean absolute error was 1.68 eV (2.7% of the mean size) in ωB97M-V, 1.68 (2.7%) in ωB97M(2) and 0.32 (2.1%) in CCSD(T) (on the 1 that gave a value). No scored case had Rh or Ir. The double hybrid ωB97M(2) can break down on Ni and Co complexes: it gives 4.0 eV for Ni(CO)4 → Ni + 4 CO, over twice CCSD(T)'s 1.9. No scored case had Co.", "enthalpy_at_25_°C_eV": {"ωB97M-V": 2.2, "ωB97M(2)": 2.45}}}, "doses": [{"dose": "Co(tmeda)Cl2", "sum": "Co(tmeda)Cl2(g) + 2 Si* → CoSi(s) + tmeda(g) + SiCl2(g)", "steps": [{"step": "Co(tmeda)Cl2(g) → Co(tmeda)Cl2*", "rev-vdW-DF2": [-3.72, 0.0, 3.7, 3.7, 3.6], "r²SCAN+rVV10": [-3.18, 0.0, 3.7, 3.7, 3.6], "optB88-vdW": [-3.66, 0.0, 3.7, 3.7, 3.6], "RPBE": [-1.14, 0.0, 3.7, 3.7, 3.6]}, {"step": "Co(tmeda)Cl2* → CoCl2* + tmeda*", "note": "Its lowest proposed path only rose, with no saddle, so the barrier is a lower bound for that path.", "rev-vdW-DF2": [-0.19, 0.11, 12.3, 12.5, 12.6], "r²SCAN+rVV10": [-0.17, 0.16, 11.8, 12.0, 12.2], "optB88-vdW": [-0.14, 0.1, 12.5, 12.6, 12.7], "RPBE": [-0.18, 0.0, 13.0, 13.1, 13.1], "log10_prefactor": 13.5}, {"step": "tmeda* → tmeda(g)", "rev-vdW-DF2": [2.02, 2.02, -0.6, 2.9, 5.3], "r²SCAN+rVV10": [2.29, 2.29, -3.5, 0.5, 3.3], "optB88-vdW": [2.11, 2.11, -1.5, 2.1, 4.7], "RPBE": [0.14, 0.14, 13.0, 13.1, 13.1], "log10_prefactor": 20.7}, {"step": "CoCl2* → CoCl* + Cl*", "rev-vdW-DF2": [0.47, 0.65, 6.1, 7.3, 8.1], "r²SCAN+rVV10": [0.59, 0.76, 4.9, 6.3, 7.3], "optB88-vdW": [0.45, 0.64, 6.2, 7.4, 8.2], "RPBE": [0.29, 0.5, 7.6, 8.5, 9.2], "bonds_at_the_saddle": "Co–Cl 3.15 Å", "log10_prefactor": 13.0}, {"step": "CoCl* → Co* + Cl*", "rev-vdW-DF2": [0.78, 0.8, 4.3, 5.8, 6.8], "r²SCAN+rVV10": [0.9, 0.92, 3.1, 4.7, 5.9], "optB88-vdW": [0.78, 0.79, 4.4, 5.8, 6.9], "RPBE": [0.73, 0.74, 4.9, 6.3, 7.2], "bonds_at_the_saddle": "Co–Cl 3.19 Å", "log10_prefactor": 12.8}, {"step": "Co* → Co(s)", "note": "r²SCAN+rVV10's energy is left out, since the adatom's borrowed change with spin wouldn't cancel against the solid's own. That functional's simulation still uses it.", "reaction_energy_eV": {"rev-vdW-DF2": -1.12, "optB88-vdW": -1.08, "RPBE": -0.96}}, {"step": "1/2 Co(s) + Si* → 1/2 CoSi2(s)", "times": "2", "reaction_energy_eV": {"rev-vdW-DF2": -0.59, "r²SCAN+rVV10": -0.55, "optB88-vdW": -0.58, "RPBE": -0.57}}, {"step": "CoSi2(s) → CoSi(s) + Si*", "reaction_energy_eV": {"rev-vdW-DF2": 0.09, "r²SCAN+rVV10": 0.16, "optB88-vdW": 0.17, "RPBE": 0.09}}, {"step": "Cl* + Si* → SiCl*", "rev-vdW-DF2": [-0.03, 0.06, 11.9, 12.1, 12.1], "r²SCAN+rVV10": [0.03, 0.13, 11.2, 11.4, 11.6], "optB88-vdW": [-0.04, 0.05, 12.0, 12.1, 12.2], "RPBE": [0.03, 0.12, 11.3, 11.5, 11.7], "bonds_at_the_saddle": "Si–Cl 3.07 Å", "log10_prefactor": 12.6}, {"step": "SiCl* + Cl* → SiCl2*", "rev-vdW-DF2": [0.06, 0.29, 9.2, 9.8, 10.2], "r²SCAN+rVV10": [-0.01, 0.22, 10.1, 10.5, 10.8], "optB88-vdW": [0.06, 0.28, 9.3, 9.9, 10.2], "RPBE": [0.01, 0.2, 10.2, 10.6, 10.9], "bonds_at_the_saddle": "Cl–Si 3.58 Å", "log10_prefactor": 12.4}, {"step": "SiCl2* → SiCl2(g)", "rev-vdW-DF2": [2.42, 2.42, -7.8, -3.5, -0.5], "r²SCAN+rVV10": [2.89, 2.89, -12.8, -7.6, -4.0], "optB88-vdW": [2.29, 2.29, -6.4, -2.4, 0.5], "RPBE": [1.55, 1.55, 1.5, 4.1, 6.0], "log10_prefactor": 17.8}]}, {"dose": "SiH3CH3", "sum": "CoSi(s) + 3 SiH3CH3(g) → CoSi2(s) + 3/2 C2H4(g) + 6 H2(g) + 2 Si*", "steps": [{"step": "SiH3CH3(g) → SiH3CH3*", "times": "3", "rev-vdW-DF2": [-1.22, 0.0, 5.1, 5.0, 5.0], "r²SCAN+rVV10": [-1.47, 0.0, 5.1, 5.0, 5.0], "optB88-vdW": [-1.11, 0.0, 5.1, 5.0, 5.0], "RPBE": [-0.52, 0.0, 5.1, 5.0, 5.0]}, {"step": "SiH3CH3* → SiH2CH3* + H*, with no saddle by assumption", "times": "3", "note": "Many starts of SiH3CH3* fell apart as they relaxed on the learned potential PET-MAD, so the simulation lets it split and rejoin with no saddle, beside any path that has one. DFT didn't test that.", "reaction_energy_eV": {"rev-vdW-DF2": -0.27, "r²SCAN+rVV10": -0.32, "optB88-vdW": -0.18, "RPBE": -0.16}}, {"step": "SiH2CH3* → SiHCH3* + H*", "times": "3", "rev-vdW-DF2": [-0.05, 0.13, 12.2, 12.4, 12.5], "r²SCAN+rVV10": [-0.12, 0.08, 12.7, 12.8, 12.8], "optB88-vdW": [0.0, 0.18, 11.7, 11.9, 12.1], "RPBE": [-0.06, 0.09, 12.6, 12.7, 12.8], "bonds_at_the_saddle": "Si–H 2.21 Å", "log10_prefactor": 13.5}, {"step": "SiHCH3* → SiCH3* + H*", "times": "3", "rev-vdW-DF2": [0.29, 0.29, 10.3, 10.9, 11.4], "r²SCAN+rVV10": [0.37, 0.37, 9.5, 10.2, 10.8], "optB88-vdW": [0.29, 0.29, 10.4, 11.0, 11.4], "RPBE": [0.28, 0.28, 10.5, 11.1, 11.5], "bonds_at_the_saddle": "Si–H 2.55 Å", "log10_prefactor": 13.5}, {"step": "SiCH3* → CH3* + Si*", "times": "3", "rev-vdW-DF2": [0.19, 0.9, 3.4, 5.0, 6.1], "r²SCAN+rVV10": [0.23, 1.08, 1.5, 3.4, 4.8], "optB88-vdW": [0.2, 0.88, 3.6, 5.2, 6.3], "RPBE": [0.33, 1.01, 2.2, 4.1, 5.3], "bonds_at_the_saddle": "C–Si 2.40 Å", "log10_prefactor": 13.0}, {"step": "CoSi(s) + Si* → CoSi2(s)", "reaction_energy_eV": {"rev-vdW-DF2": -0.09, "r²SCAN+rVV10": -0.16, "optB88-vdW": -0.17, "RPBE": -0.09}}, {"step": "CH3* → CH2* + H*", "times": "3", "rev-vdW-DF2": [0.46, 0.5, 8.5, 9.3, 9.9], "r²SCAN+rVV10": [0.53, 0.57, 7.9, 8.8, 9.4], "optB88-vdW": [0.46, 0.53, 8.2, 9.1, 9.7], "RPBE": [0.51, 0.57, 7.9, 8.8, 9.4], "bonds_at_the_saddle": "C–H 1.79 Å", "log10_prefactor": 13.8}, {"step": "2 CH2* → C2H4*", "times": "3/2", "rev-vdW-DF2": [-0.65, 0.44, 8.0, 8.8, 9.4], "r²SCAN+rVV10": [-0.63, 0.47, 7.7, 8.6, 9.2], "optB88-vdW": [-0.61, 0.5, 7.3, 8.3, 9.0], "RPBE": [-0.7, 0.47, 7.6, 8.5, 9.2], "bonds_at_the_saddle": "C–C 2.05 Å", "log10_prefactor": 12.7}, {"step": "C2H4* → C2H4(g)", "times": "3/2", "rev-vdW-DF2": [1.32, 1.32, 2.9, 5.2, 6.8], "r²SCAN+rVV10": [1.47, 1.47, 1.4, 3.9, 5.7], "optB88-vdW": [1.27, 1.27, 3.5, 5.7, 7.2], "RPBE": [0.69, 0.69, 9.6, 10.8, 11.5], "log10_prefactor": 16.8}, {"step": "2 H* → H2*", "times": "6", "rev-vdW-DF2": [-0.21, 0.22, 11.6, 12.0, 12.3], "r²SCAN+rVV10": [-0.26, 0.16, 12.2, 12.5, 12.7], "optB88-vdW": [-0.2, 0.26, 11.1, 11.6, 11.9], "RPBE": [-0.21, 0.26, 11.1, 11.6, 11.9], "bonds_at_the_saddle": "H–H 1.97 Å", "log10_prefactor": 13.9}, {"step": "H2* → H2(g)", "times": "6", "rev-vdW-DF2": [0.66, 0.66, 8.5, 9.6, 10.3], "r²SCAN+rVV10": [0.83, 0.83, 6.6, 8.0, 9.0], "optB88-vdW": [0.59, 0.59, 9.2, 10.2, 10.8], "RPBE": [0.44, 0.44, 10.8, 11.5, 11.9], "log10_prefactor": 15.3}]}]}, "competing_reactions": {"fastest_steps_of_each_reactant_and_ligand": {"Co(tmeda)Cl2*": [{"step": "Co(tmeda)Cl2* → CoCl2* + tmeda*", "values": "as above"}, {"step": "Co(tmeda)Cl2* → Co(tmeda)Cl* + Cl*", "rev-vdW-DF2": [0.22, 0.22, 11.0, 11.5, 11.7], "r²SCAN+rVV10": [0.25, 0.25, 10.7, 11.2, 11.4], "optB88-vdW": [0.26, 0.26, 10.6, 11.2, 11.6], "RPBE": [0.07, 0.13, 11.3, 11.6, 11.7], "bonds_at_the_saddle": "Co–Cl 3.27 Å", "log10_prefactor": 13.4}, {"step": "Co(tmeda)Cl2* + Si* → Co(tmeda)Cl* + SiCl*", "rev-vdW-DF2": [0.19, 0.37, 8.8, 9.5, 10.0], "r²SCAN+rVV10": [0.28, 0.43, 8.2, 9.0, 9.6], "optB88-vdW": [0.22, 0.37, 8.8, 9.5, 10.0], "RPBE": [0.1, 0.3, 9.6, 10.2, 10.6], "bonds_at_the_saddle": "Co–Cl 3.67 Å, Cl–Si 2.16 Å", "log10_prefactor": 12.8}, {"step": "Co(tmeda)Cl2* → Co(tmeda)Cl2(g)", "rev-vdW-DF2": [3.72, 3.72, -17.7, -11.0, -6.3], "r²SCAN+rVV10": [3.18, 3.18, -12.0, -6.3, -2.3], "optB88-vdW": [3.66, 3.66, -17.1, -10.5, -5.9], "RPBE": [1.14, 1.14, 9.7, 11.6, 13.0], "log10_prefactor": 21.7}], "SiH3CH3*": [{"step": "SiH3CH3* → SiH2CH3* + H*, with no saddle by assumption", "values": "as above"}, {"step": "SiH3CH3* → SiH2CH3* + H*", "rev-vdW-DF2": [-0.27, 0.2, 11.6, 11.9, 12.1], "r²SCAN+rVV10": [-0.32, 0.23, 11.3, 11.7, 12.0], "optB88-vdW": [-0.18, 0.23, 11.3, 11.6, 11.9], "RPBE": [-0.16, 0.22, 11.3, 11.7, 12.0], "bonds_at_the_saddle": "Si–H 2.55 Å", "log10_prefactor": 13.7}, {"step": "SiH3CH3* → SiH3CH3(g)", "rev-vdW-DF2": [1.22, 1.22, 3.9, 6.0, 7.5], "r²SCAN+rVV10": [1.47, 1.47, 1.2, 3.8, 5.6], "optB88-vdW": [1.11, 1.11, 5.0, 7.0, 8.3], "RPBE": [0.52, 0.52, 11.3, 12.2, 12.7], "log10_prefactor": 16.7}], "tmeda*": [{"step": "tmeda* → CH3N(CH2)CH2CH2N(CH3)CH3* + H*", "rev-vdW-DF2": [0.27, 0.78, 5.9, 7.1, 8.0], "r²SCAN+rVV10": [0.24, 0.77, 6.0, 7.2, 8.0], "optB88-vdW": [0.31, 0.88, 4.7, 6.2, 7.2], "RPBE": [0.29, 0.87, 4.9, 6.3, 7.3], "bonds_at_the_saddle": "C–H 1.52 Å", "log10_prefactor": 13.9}, {"step": "tmeda* → tmeda(g)", "values": "as above"}]}, "the_precursor_alone": {"about": "One dose and purge of the precursor on the clean face at 400 °C, in rev-vdW-DF2's simulation.", "gases_given_off_less_taken_up_per_nm2": {"Co(tmeda)Cl2(g)": -18, "tmeda(g)": 17, "SiCl4(g)": 7.3, "H2(g)": 5.3, "HCN(g)": 1.7, "C2H4(g)": 0.33, "C2H2(g)": 0.28}, "left_on_each_nm2": {"CoCl2*": 2.9, "C2*": 1.2, "Cl*": 0.23, "Co*": 0.12, "CN*": 0.069}, "one_of_its_routes": "Co(tmeda)Cl2(g) → CoCl2* + tmeda(g)", "steps": [{"step": "Co(tmeda)Cl2(g) → Co(tmeda)Cl2*", "values": "as above"}, {"step": "Co(tmeda)Cl2* → CoCl2* + tmeda*", "values": "as above"}, {"step": "tmeda* → tmeda(g)", "values": "as above"}]}, "by_thermodynamics": {"about": "Each reactant's most favourable overall reaction by itself or with the film, whatever its rate, among the calculated solids and this network's gases, by rev-vdW-DF2's free energy at 300 °C.", "Co(tmeda)Cl2": {"reaction": "5 CoSi(s) + Co(tmeda)Cl2(g) → 3 Co2Si(s) + 1/2 Si3N4(s) + 2 C(s) + 1/2 SiCl4(g) + 4 CH4(g)", "electronic energy, and free energy at 200, 300 and 400 °C with each gas at 1 bar, in eV": {"rev-vdW-DF2": [-5.23, -7.78, -8.22, -8.65], "r²SCAN+rVV10": [-5.0, -7.55, -7.98, -8.42], "optB88-vdW": [-5.68, -8.23, -8.67, -9.1], "RPBE": [-5.0, -7.55, -7.98, -8.42]}, "agreement": "The functionals agree on the sign at 300 °C, where they differ by up to 0.69 eV, or 8% of its mean size."}, "SiH3CH3": {"reaction": "SiH3CH3(g) → SiC(s) + 3 H2(g)", "electronic energy, and free energy at 200, 300 and 400 °C with each gas at 1 bar, in eV": {"rev-vdW-DF2": [-0.01, -1.2, -1.38, -1.57], "r²SCAN+rVV10": [0.08, -1.11, -1.29, -1.48], "optB88-vdW": [0.03, -1.17, -1.35, -1.53], "RPBE": [0.6, -0.59, -0.77, -0.96]}, "agreement": "The functionals agree on the sign at 300 °C, where they differ by up to 0.61 eV, or 51% of its mean size."}}, "decomposition_in_the_gas": {"method": "Single points in Gaussian bases in our DFT code, on PBE0-D3(BJ) structures, for the single steps that a search with the learned potential OrbMol-v2 found likeliest. Saddles have transition-state theory's rates, and bonds that break without one a ceiling, from rejoining at every collision. The rates are for 10 Pa of the vapour in 100 Pa of N2, and are forward ones alone, so less is lost where the products rejoin. Surfaces, chains and routes of several steps aren't counted, and can be far faster. Against 5 measured rates of silanes' and aluminium alkyls' eliminations at high pressure, the rates were off by a mean factor of 18.1 in ωB97M-V, 19.8 in PBE0-D3(BJ) and 86.0 in r²SCAN-D4. As free-energy barriers, in ωB97M-V, 8 differences between them of over 0.2 eV (0.68 on average) were 29% off, and 100% had the right sign. So ωB97M-V missed our pass mark (tenfold, with differences under 50% off and 85% right in sign). No transition metal's rate was checked, nor the slowing at low pressure. These rates aren't in the simulation.", "Co(tmeda)Cl2": {"fastest_at_400_°C": "Co(tmeda)Cl2 → CoCl2 + tmeda", "doubts": ["Some of these results are doubtful; see the notes after them."], "log10 of a ceiling on the calculated channels' forward rate per second at 200, 300 and 400 °C": {"ωB97M-V": [-4.8, -0.8, 2.1], "PBE0-D3(BJ)": [-4.5, -0.5, 2.3], "r²SCAN-D4": [-4.4, -0.4, 2.4], "ωB97M(2)": [-6.2, -1.9, 1.1], "CCSD(T)": [-8.2, -3.5, -0.3]}, "notes_on_the_results": {"doubts": ["ωB97M-V's energy of Co(tmeda)Cl2 → CoCl2 + tmeda is 30 kJ/mol below CCSD(T)'s 259 (both electronic), so the main value is unsure."]}}, "SiH3CH3": {"fastest_at_400_°C": "SiH3CH3 → SiHCH3 + H2", "doubts": ["This molecule is one of the check's. At 915 °C and high pressure, ωB97M-V's rate for single molecules is 1.8 times too slow."], "log10 of the calculated channels' forward rate per second at 200, 300 and 400 °C": {"ωB97M-V": [-14.1, -9.2, -5.7], "PBE0-D3(BJ)": [-12.9, -8.2, -4.9], "r²SCAN-D4": [-12.6, -7.9, -4.7], "ωB97M(2)": [-15.1, -10.0, -6.4], "CCSD(T)": [-14.6, -9.5, -6.0]}}}}, "simulated_growth": {"about": "Simulated every 25 °C. Growth is the metal's atoms a nm² in the last cycle, and counts from 0.15. It's unlimited, as in chemical vapour deposition, if it's over 30 or if a dose of the precursor by itself still deposits over a quarter as much after 200 to 1,900 s of it, on the shared steps, which lack any traps or routes that this cycle's add. That deposit may then still be changing, by tenfold or more. What one reactant deposits otherwise is named at about that share, and etching is a net loss of the metal. Such rates assume an endless supply of gas. Self-limited growth needn't be saturated, since the cycle may clear the residues that stop a reactant by itself. A window is where growth is self-limited, the metal's share of the deposit is within 9 at.% of the film's, the precursor doesn't go on depositing with its residues, and no foreign solid is named. One is named only if it's favoured at the end of every dose (in unlimited growth, of the precursor's), among the elements and the incomplete set of compounds, nearly all binary, that were calculated. The face also has to hold over one atom a nm² of each of its foreign elements, even if only in whole ligands, so a solid may be favoured within a window too. Of several, the one that gains most for each of its atoms is named, though another may be more stable. All four functionals put every checked deposition from a halide, a carbonyl or RuO4 too far uphill, by about half of its enthalpy's mean size, so a lack of growth, or etching, may be false even where they agree.", "doubt": "Any metal from the precursor by itself grows at this compound face's rates, though it would soon cover the face, so such growth may be false. As the precursor lands, a ligand already lets go of much of its hold on the metal, so its binding includes that, and its first barriers aren't those of the whole molecule. Whether a search finds such a form is partly chance, and can make similar precursors' binding differ by over 2 eV. The precursor's carbon has no sink in the model's main runs, so any that stays shuts the face, and limits the growth by assumption. A lack of deposition by the precursor alone, or a window's upper end, is therefore no sign that it's stable. In the other limit, if its carbon can also become graphite with no barrier, which may be too easy, the precursor alone first goes on depositing at 525 °C in rev-vdW-DF2. Only bare C atoms and chains become graphite, so any other fragments can jam the face, and delay that by over 100 K. In rev-vdW-DF2 at 275 to 400 °C a dose converts or removes nearly all of the main solid in the one layer within reach, so with a deeper reach it might go on.", "rev-vdW-DF2": {"outcomes": {"50 to 125 °C": "no growth of CoSi", "150 °C": "self-limited growth, off the film's composition, with solid SiC favoured", "175 to 250 °C": "self-limited growth, off the film's composition, with solid C favoured", "275 to 400 °C": "self-limited growth, off the film's composition, with solid C favoured; a dose converts or removes nearly all of the main solid within reach, so the amounts may depend on that assumed depth", "425 to 650 °C": "unlimited growth, off the film's composition, with solid C favoured; a dose converts or removes nearly all of the main solid within reach, so the amounts may depend on that assumed depth"}, "°C": [100, 150, 200, 250, 300, 350, 400], "Co in a cycle": [0.016, 0.73, 4.4, 7.3, 12, 17, 28], "Si in a cycle": [0.033, 1.5, 8.7, 14, 24, 35, 56], "Co from the precursor alone, with no sink for its carbon": [0, 0.019, 0.018, 0.01, 0, 0, 0], "Co from the precursor alone, if its residues can form solids, and its carbon graphite, with no barrier": [0, 0.018, 0.019, 0.012, 0, 0, 0], "C left in broken ligands by its first dose": [0.14, 1.1, 2.1, 2.3, 2.2, 2.4, 2.5], "at_125_°C_where_the_cycles_give_no_growth": {"left_on_each_nm2": {"Si*": 15, "CoCl2*": 3.6, "Cl*": 0.061}, "most_limiting_step": "CoCl* → Co* + Cl*, in the dose and purge of SiH3CH3. Its barrier on the bare face is 0.80 eV. Made ten times faster both ways, it raises the growth a few cycles later from 0.1 to 0.39, the most of 17 tried that pile up no residue. Over the last 20 of 200 more cycles the mean growth is 0.39 with that haste, and 0.11 without. It makes a bare adatom, which real growth may not need."}}, "r²SCAN+rVV10": {"°C": [100, 150, 200, 250, 300, 350, 400], "Co in a cycle": [0, 0, 0, 0, 0, 0], "Si in a cycle": [0, 0, 0, 0, 0.01], "Co from the precursor alone, with no sink for its carbon": [0, 0, 0.0057, 0.02, 0.025, 0, 0.0061], "Co from the precursor alone, if its residues can form solids, and its carbon graphite, with no barrier": [0, 0, 0.0057, 0.02, 0.025, 0, 0.0076], "still_changing_in_the_last_cycle": "200 °C", "earlier_cycles_that_did_grow_where_the_last_doesn't,_if_ten_or_more": {"225 °C": 33}, "C left in broken ligands by its first dose": [0.46, 0.54, 1.1, 1.3, 1.8, 2.5, 3.3], "at_400_°C_where_the_cycles_give_no_growth": {"left_on_each_nm2": {"Si*": 15, "C2*": 6.6, "Co(CH3N(CH2)CH2CH2N(CH3)CH3)*": 0.063}, "most_limiting_step": "C2H2* → C2H2(g), in the dose and purge of SiH3CH3. Its barrier on the bare face is 2.26 eV. Made ten times faster both ways, it raises the growth a few cycles later from 0.005 to 11, the most of 21 tried that pile up no residue. Over the last 20 of 200 more cycles the mean growth is 11 with that haste, and 0.0044 without."}}, "optB88-vdW": {"outcomes": {"50 to 100 °C": "no growth of CoSi", "125 to 150 °C": "self-limited growth, off the film's composition", "175 to 225 °C": "self-limited growth, off the film's composition, with solid C favoured", "250 to 375 °C": "self-limited growth, off the film's composition, with solid C favoured; a dose converts or removes nearly all of the main solid within reach, so the amounts may depend on that assumed depth", "400 to 650 °C": "unlimited growth, off the film's composition, with solid C favoured; a dose converts or removes nearly all of the main solid within reach, so the amounts may depend on that assumed depth"}, "°C": [100, 150, 200, 250, 300, 350, 400], "Co in a cycle": [0.04, 1.9, 6.4, 11, 14, 21, 35], "Si in a cycle": [0.079, 3.7, 13, 22, 28, 42, 70], "Co from the precursor alone, with no sink for its carbon": [0, 0, 0.011, 0.011, 0, 0, 0], "Co from the precursor alone, if its residues can form solids, and its carbon graphite, with no barrier": [0, 0, 0.01, 0.0098, 0, 0, 0], "C left in broken ligands by its first dose": [0.0058, 0.12, 1.2, 1.7, 1.9, 1.8, 1.6], "at_100_°C_where_the_cycles_give_no_growth": {"left_on_each_nm2": {"Si*": 13, "CoCl2*": 3.7, "CH2CH*": 0.056}, "most_limiting_step": "CoCl* → Co* + Cl*, in the dose and purge of Co(tmeda)Cl2. Its barrier on the bare face is 0.79 eV. Made ten times faster both ways, it raises the growth a few cycles later from 0.04 to 0.27, the most of 15 tried that pile up no residue. Over the last 20 of 200 more cycles the mean growth is 0.3 with that haste, and 0.04 without. It makes a bare adatom, which real growth may not need."}}, "RPBE": {"outcomes": {"50 to 100 °C": "self-limited growth, off the film's composition", "125 °C": "self-limited growth, off the film's composition, with solid C favoured", "150 to 625 °C": "self-limited growth, off the film's composition; a dose converts or removes nearly all of the main solid within reach, so the amounts may depend on that assumed depth", "650 °C": "self-limited growth, off the film's composition, with solid C favoured; a dose converts or removes nearly all of the main solid within reach, so the amounts may depend on that assumed depth"}, "°C": [100, 150, 200, 250, 300, 350, 400], "Co in a cycle": [6.2, 13, 12, 11, 11, 14, 15], "Si in a cycle": [12, 25, 24, 22, 23, 28, 30], "Co from the precursor alone, with no sink for its carbon": [0, 0, 0, 0, 0.01, 0, 0], "Co from the precursor alone, if its residues can form solids, and its carbon graphite, with no barrier": [0, 0, 0, 0, 0.01, 0, 0], "C left in broken ligands by its first dose": [0, 0, 0, 0, 0, 0, 0]}, "rev-vdW-DF2, if every adsorbate crowds every other": {"50 to 500 °C": "no growth of CoSi", "525 to 650 °C": "no growth of CoSi; the precursor by itself deposits more if its residues can form Co3C (which is unstable to its elements at 300 °C, and so stands for an impure film)"}, "rev-vdW-DF2, if a metal atom can join or leave the film with one halogen, as at a kink": {"50 °C": "no growth of CoSi, with solid C favoured", "75 to 125 °C": "self-limited growth, off the film's composition, with solid SiC favoured", "150 °C": "self-limited growth, off the film's composition, with solid C favoured", "175 to 400 °C": "self-limited growth, off the film's composition, with solid C favoured; a dose converts or removes nearly all of the main solid within reach, so the amounts may depend on that assumed depth", "425 to 650 °C": "unlimited growth, off the film's composition, with solid C favoured; a dose converts or removes nearly all of the main solid within reach, so the amounts may depend on that assumed depth"}}, "one_simulated_cycle": {"about": "Cycle 33 of rev-vdW-DF2's simulation at 275 °C, on each nm². Only the largest amounts are given.", "doses": [{"dose": "Co(tmeda)Cl2", "gases_given_off_less_taken_up": {"Co(tmeda)Cl2(g)": -12, "tmeda(g)": 12, "SiCl2(g)": 6.0, "SiCl4(g)": 0.057, "SiHCl3(g)": 0.023}, "left_after_its_purge": {"C2*": 6.0, "SiCl3*": 3.3, "CoCl2*": 0.29, "Cl*": 0.2}, "change_in_solids": {"CoSi(s)": 16, "CoSi2(s)": -5.0, "Co2Si(s)": 0.28}}, {"dose": "SiH3CH3", "gases_given_off_less_taken_up": {"H2(g)": 64, "SiH3CH3(g)": -33, "C2H4(g)": 15, "SiCl3CH3(g)": 2.3, "SiHCl3(g)": 0.85, "SiCl2(g)": 0.63, "C2H2(g)": 0.4}, "left_after_its_purge": {"Si*": 15, "C2*": 6.0}, "change_in_solids": {"CoSi2(s)": 16, "CoSi(s)": -16, "Co2Si(s)": -0.28}}]}, "simulated_window_up_to_400_°C": {"rev-vdW-DF2": "none", "r²SCAN+rVV10": "none", "optB88-vdW": "none", "RPBE": "none", "agreement": "No functional has one.", "rev-vdW-DF2, if every adsorbate crowds every other": "none", "rev-vdW-DF2, if a metal atom can join or leave the film with one halogen, as at a kink": "none", "self-limited growth, without the window's other conditions": {"rev-vdW-DF2": "150 to 400 °C", "r²SCAN+rVV10": "none", "optB88-vdW": "125 to 375 °C", "RPBE": "50 to 400 °C"}}}